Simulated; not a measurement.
{"formula": "BaAu2SnSe4", "space_group": "C222_1", "property": "electronic permittivity and Born charges", "method": {"name": "HSE06 perturbation theory, with the ions held, on the structure from r²SCAN+rVV10", "program": "dft", "known_error": "In our tests of HSE06 on 19 crystals without moments, the electronic permittivity was typically 2% from the measured one, and at worst 35% too low."}, "notes": ["The structure's stability wasn't tested in HSE06.", "The values leave out spin–orbit coupling."], "caution": "Some of these results are doubtful; see the notes after them.", "structure": {"cell": {"a": 6.977, "b": 11.392, "c": 11.334}, "sites": [["Ba", "4b", 0, 0.2214, 0.25], ["Au", "8c", 0.012, 0.0907, 0.5936], ["Sn", "4a", 0.4893, 0, 0], ["Se", "8c", 0.2081, 0.3185, 0.9999], ["Se", "8c", 0.2221, 0.4871, 0.3144]], "relaxed_in": "r²SCAN+rVV10", "starting_structure": "a guess, made by putting other elements into another crystal's structure, and relaxing or resizing it with learned potentials"}, "values": {"electronic_permittivity": null, "refractive_index": null, "principal_refractive_indices": null, "birefringence": null, "reflectance_below_the_gap": null, "electronic_polarisability_Å3_per_formula_unit": null, "electronic_permittivity_tensor": null, "born_charges_e": null}, "ground_state": {"method": "r²SCAN+rVV10", "program": "dft", "energy_above_hull_meV_per_atom": 0, "magnetic_order": "none"}, "notes_on_the_results": {"notes": ["Those differ slightly, which adds to the error of any difference between the runs, and can by itself fail a check.", "The numbers that follow are only as calculated, and are too unsure to count as results. The response to a field didn't converge with the k-points of our usual mesh, and no finer one was run.", "Electronic permittivity ε∞, with the ions held: 8.30 along a, 6.13 along b and 6.93 along c, with a mean of 7.12. Well below the gap and above the vibrations, the mean gives a refractive index of 2.668, and the birefringence is 0.404.", "Born charges in e, as means over directions: Ba +2.91 (principal values +2.26, +3.19 and +3.27), Au +0.40 (principal values −0.06, +0.16 and +1.10), Sn +3.03 (principal values +2.23, +3.02 and +3.83), Se1 −1.81 (principal values −2.22, −1.69 and −1.52), Se2 −1.56 (principal values −1.96, −1.53 and −1.19).", "Where the gap without exact exchange is narrow or closed, as it is here, HSE06's electronic permittivity can be far off.", "The remaining notes are on the crystal's structure and ground state.", "Learned potentials relaxed some other structures of this formula and put them higher, and DFT didn't calculate them, so one may still be lower.", "At its size, the gap in r²SCAN+rVV10 is typically 20 to 40% too narrow, by our tests, and can be under half the real one."]}, "run_times": {"this_property": ["HSE06 single point (16 atoms, 16 k-points): 53 s on 16 vCPUs (Intel Xeon).", "HSE06 DFPT permittivity and Born charges with their ground state (16 atoms, 16 k-points): 25 min on 32 vCPUs (Intel Xeon).", "r²SCAN DFPT permittivity and Born charges with their ground state (16 atoms, 16 k-points): 4.9 min on 16 vCPUs (Intel Xeon).", "r²SCAN DFPT permittivity and Born charges with their ground state (16 atoms, 48 k-points, further k-points of its own for the field's response): 3.2 min on 16 vCPUs (Intel Xeon).", "Together these used 16 vCPU-hours."]}}